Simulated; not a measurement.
{"formula": "CsCaNpCl6", "space_group": "P-31c", "property": "Mössbauer parameters", "of": {"nucleus": "237Np"}, "method": {"name": "r²SCAN", "program": "dft", "known_error": "In our tests its isomer shifts missed 6 measured ones by 6 mm/s on average, of a range of 92."}, "notes": ["The parameters are for atoms at rest. They are calculated with harder PAW data than usual. Velocities are for the γ ray of 59.54 keV. They are calculated without the U, on the structure and in the magnetic order that r²SCAN+U gave. The coupling is eQVzz, for the ground level's tabulated quadrupole moment Q of +3886 mb (Stone, IAEA, INDC(NDS)-0833, 2021).", "The isomer shift is against NpAl₂, from the density at the nucleus by a straight line that is fitted to the measured shifts of 6 sites. So few sites, of which only one is in a metal, make the known error itself unsure. The one of Np(VI) was missed by 16 mm/s when it was left out of the fit. We haven't compared this nucleus's calculated couplings with measured ones.", "Spin–orbit coupling is left out, which can move the gradients at and beside Np. In our tests it moved some heavy elements' by next to nothing, and Bi's in Bi₂Se₃ by over half.", "The gradients are those of the magnetic state, whose order, uneven filling of the orbitals or slight distortion can give a site a gradient or an asymmetry that the structure's symmetry forbids.", "The remaining notes are on the crystal's structure and ground state.", "The ground state's moments on neptunium are the spins alone, without the orbital moments that spin–orbit coupling brings. The real moments on neptunium, and their order, may be quite different, or they may vanish.", "With spin–orbit coupling a gap in r²SCAN+U is usually too narrow, so it needn't be nearer the real one than the gap without.", "r²SCAN+U can choose the wrong magnetic order, or give one to a crystal that really has none."], "caution": "The crystal's structure or ground state is in some doubt; see the notes after the results.", "values": {"sites": {"Np": {"isomer_shift_mm_per_s": 29, "quadrupole_coupling_mm_per_s": null}}}, "structure": {"cell": {"a": 7.278, "c": 14.944}, "sites": [["Cs", "2b", 0, 0, 0], ["Ca", "2c", "1/3", "2/3", 0.25], ["Np", "2d", "2/3", "1/3", 0.25], ["Cl", "12i", -0.0028, 0.3742, 0.6476]], "relaxed_in": "r²SCAN+U (U = 1 eV on Np)", "starting_structure": "a calculated one from the Alexandria database"}, "ground_state": {"method": "r²SCAN+U", "program": "dft", "energy_above_hull_meV_per_atom": 49, "magnetic_order": "ferromagnetic", "kind_of_order_is_decided_in_this_method": false}, "notes_on_the_results": {"notes": ["At Np the calculation gives a quadrupole coupling eQVzz of +18.59 mm/s, from Vzz = +9.50 along c and η = 0, with Vzz in 10²¹ V/m².", "No quadrupole coupling is given as a value, since the f shell may be partly filled, and this calculation can't be relied on for which of its orbitals are filled.", "No hyperfine field is given, since at Np it usually comes mostly from the 5f electrons' orbital moment, which needs spin–orbit coupling.", "The remaining notes are on the crystal's structure and ground state.", "The magnetic order is undecided, since the lowest states are too close to rank with confidence. The spins lie 7.3 Å or more apart and hardly couple, so they would be paramagnetic at all but the lowest temperatures.", "The electrons with a U may settle in several states, and this is the lowest that a search found in this cell."]}, "run_times": {"this_property": ["r²SCAN single point (18 atoms, 32 k-points, spin-polarised): 2.3 min on 4 vCPUs (Intel Xeon).", "r²SCAN single point (18 atoms, 75 k-points, spin-polarised): 31 s on 16 vCPUs (Intel Xeon).", "r²SCAN single point with electric field gradients (18 atoms, 75 k-points, spin-polarised, 800 eV cutoff): 82 s on 16 vCPUs (Intel Xeon).", "Together these used 39 vCPU-minutes."]}}